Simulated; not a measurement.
{"formula": "AgRhO2", "space_group": "R-3m", "property": "point defect", "of": {"defect": "O vacancy"}, "method": {"name": "HSE06 supercell at one k-point, with the atoms held where r²SCAN left them after a search in PBEsol, and corrected for its size", "program": "VASP 6.6.1, with our DFT code for the band gap and the permittivities, and pydefect 0.10.1 for the correction", "known_error": "Seven anion vacancies' levels were 0.5 eV from measured ones on average."}, "notes": ["Charges from +2 to 0 were calculated, in a supercell of 72 atoms whose images lie 9.9 Å apart. There, at one mean-value k-point, away from Γ, VASP relaxed five defect structures with PBEsol, and then, with r²SCAN, the best at each charge that the defect held. A relaxation stops, often at its first step in the second functional, once it is predicted to gain under 4 meV more in the first or 8 meV in the second, and that gain is counted. One that runs out of steps may have up to 50 meV left. The size correction (after Kumagai and Oba) uses a static permittivity of 11.8 to 12.4 by axis.", "VASP then ran HSE06 on one of the defect's structures and on the perfect cell, with the atoms held. Those are the states that were stable in r²SCAN or might become so, and the hybrid hasn't tested any other charge. The valence-band top is the perfect cell's highest level, moved by r²SCAN's step from its k-point to the true top, and the gap of 2.1 eV is HSE06's by our DFT code.", "The remaining notes are on the crystal's structure and ground state.", "r²SCAN puts Cu's and Ag's filled d levels too high, so such a compound's gap is typically 0.8 to 1.5 eV too narrow, and can close."], "caution": "Some of these results are doubtful; see the notes after them.", "structure": {"cell": {"a": 3.075, "c": 18.684}, "sites": [["Ag", "3a", 0, 0, 0], ["Rh", "3b", 0, 0, 0.5], ["O", "6c", 0, 0, 0.1126]], "relaxed_in": "r²SCAN", "starting_structure": "a calculated one from the Materials Project"}, "values": {"host_band_gap_eV": 2.11, "stable_charges": [0], "further_charges_may_be_stable": true, "transition_levels": []}, "ground_state": {"method": "r²SCAN", "program": "our DFT code", "energy_above_hull_meV_per_atom": 0, "magnetic_order": "none"}, "notes_on_the_results": {"notes": ["The defect is neutral at every Fermi level, with no level found in the gap. No positive state was found to be stable in the gap. No negative state was found to be stable in the gap.", "Counting from the valence-band top, the study from r²SCAN's energies, in the same gap, has no level in the gap.", "At a charge of 0, its 3 nearest Rh (at first 2.04 Å away) move about 0.1 Å inwards, and its nearest Ag (at first 2.10 Å away) moves about 0.65 Å inwards.", "No run was made at a negative charge, since the search stops where PBEsol shows no level of the defect's own for more electrons, so such a state isn't ruled out."]}, "run_times": {"this_property": ["Our DFT code, r²SCAN single point (4 atoms, 256 k-points): 4 s on 4 vCPUs (AMD EPYC).", "Our DFT code, HSE06 single point with band energies (4 atoms, 432 k-points, bands at 4 k-points): 52 s on 16 vCPUs (AMD EPYC).", "Our DFT code, r²SCAN single point with band energies (4 atoms, 432 k-points, bands at 4 k-points): 4 s on 4 vCPUs (AMD EPYC).", "Our DFT code, r²SCAN DFPT Γ-point phonons, permittivity and Born charges with their ground state (4 atoms, 400 k-points, further k-points of its own for the field's response): 33 s on 4 vCPUs (Intel Xeon).", "pydefect, finite-size charge corrections, 3 runs: 2 s each on 4 vCPUs, summing to 6 s.", "Its runs, timed or not, include those on the perfect crystal, and the semilocal search for the defect's structures."]}}